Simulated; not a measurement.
{"formula": "Ag2AuSnTe4", "space_group": "I-42m", "property": "Mössbauer parameters", "of": {"nucleus": "119Sn"}, "method": {"name": "r²SCAN+rVV10", "program": "dft", "known_error": "In our tests its isomer shifts missed 27 measured ones by 0.12 mm/s on average, and its splittings were typically a quarter off, and too large for tin(II)."}, "notes": ["The parameters are for atoms at rest. Velocities are for the γ ray of 23.87 keV. The splitting has the sign of eQVzz, for the excited level's tabulated quadrupole moment Q of −132 mb (Stone, IAEA, INDC(NDS)-0833, 2021).", "The isomer shift is against CaSnO₃ or SnO₂, from the density at the nucleus by a straight line that is fitted to the measured shifts of 27 sites. How well it ranks similar crystals hasn't been tested.", "Spin–orbit coupling is left out, which can move the gradients at and beside Au, Sn and Te. In our tests it moved some heavy elements' by next to nothing, and Bi's in Bi₂Se₃ by over half."], "structure": {"cell": {"a": 6.267, "c": 12.948}, "sites": [["Ag", "4d", 0, 0.5, 0.25], ["Au", "2a", 0, 0, 0], ["Sn", "2b", 0, 0, 0.5], ["Te", "8i", 0.2435, 0.2435, 0.1258]], "relaxed_in": "r²SCAN+rVV10", "starting_structure": "a calculated one from the Alexandria database"}, "values": {"sites": {"Sn": {"isomer_shift_mm_per_s": 2.07, "quadrupole_splitting_mm_per_s": 0.03, "Vzz_1e21_V_per_m2": -0.38, "asymmetry": 0, "Vzz_axis": "along c"}}}, "ground_state": {"method": "r²SCAN+rVV10", "program": "dft", "energy_above_hull_meV_per_atom": 75, "magnetic_order": "none"}, "notes_on_the_results": {"notes": ["By Löwdin's projections, Sn's valence shell holds 1.44 s and 2.23 p electrons, of which the p orbital along the axis of Vzz holds 0.75 electrons, and the two across it 0.74 each on average. These counts move charge from anions to cations, so they compare only between sites with like neighbours, and to about 0.03 electron. In our tests an imbalance of under 0.2 electron followed the gradient poorly. In a few test crystals an s electron was worth about +3.6 mm/s of shift, and a p electron −0.4."]}, "run_times": {"this_property": ["r²SCAN+rVV10 single point with electric field gradients, 2 runs (8 atoms): 17 s (800 k-points) and 24 s (1,600 k-points) on 16 vCPUs (AMD EPYC).", "r²SCAN+rVV10 single point (8 atoms, 392 k-points): 41 s on 4 vCPUs (AMD EPYC).", "Together these used 14 vCPU-minutes."]}}